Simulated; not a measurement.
{"formula": "Zr3Fe4Sn4", "space_group": "Pnma", "property": "electric field gradients and quadrupole couplings", "method": {"name": "r²SCAN", "program": "dft", "known_error": "In our tests on 74 crystals, none a known magnet or with a U, 83 quadrupole couplings lay typically 10% from the measured ones, but small ones can be far off, and in four salts with nearly degenerate d orbitals Fe's Mössbauer splittings were mostly 1.6 to 3 times too large."}, "notes": ["The gradients are for atoms at rest. Vzz is the tensor's principal value of largest size. A coupling is the size of eQVzz/h, for the isotope's tabulated quadrupole moment Q (Stone, IAEA, INDC(NDS)-0833, 2021). A site's number counts its element's sites in the structure's order.", "Spin–orbit coupling is left out, which can move the gradients at and beside Sn. In our tests it moved some heavy elements' by next to nothing, and Bi's in Bi₂Se₃ by over half.", "The gradients are those of the magnetic state, whose order, uneven filling of the orbitals or slight distortion can give a site a gradient or an asymmetry that the structure's symmetry forbids. Where it makes a site's atoms differ, the largest is given. An NQR line leaves out the hyperfine field of that order, which would split it.", "The remaining notes are on the crystal's structure and ground state.", "r²SCAN puts the magnetic metals Cr, Fe and Co too low in energy beside many of their compounds, so one that has been made can seem unstable, most of all where that element is among its competing phases.", "r²SCAN can give a metal moments that are too large, or that the real one lacks, and can choose the wrong order."], "caution": "Some of these results are doubtful; see the notes after them.", "structure": {"cell": {"a": 8.217, "b": 9.005, "c": 10.751}, "sites": [["Zr", "4c", 0.0572, 0.25, 0.0544], ["Zr", "8d", 0.0552, 0.549, 0.6357], ["Fe", "4c", 0.136, 0.25, 0.7647], ["Fe", "4c", 0.1929, 0.25, 0.523], ["Fe", "8d", 0.207, 0.0084, 0.9012], ["Sn", "4c", 0.2377, 0.25, 0.2892], ["Sn", "4c", 0.39, 0.25, 0.9208], ["Sn", "8d", 0.1109, 0.5682, 0.1438]], "relaxed_in": "r²SCAN", "starting_structure": "a calculated one from the Open Quantum Materials Database"}, "values": {"sites": {"Zr1": {"Vzz_1e21_V_per_m2": 1.14, "asymmetry": 0.12, "Vzz_axis": "at 64° to its shortest bond (to Sn)", "isotope": "91Zr", "quadrupole_coupling_size_MHz": 4.85, "highest_NQR_line_MHz": 1.45}, "Zr2": {"Vzz_1e21_V_per_m2": -3.06, "asymmetry": 0.17, "Vzz_axis": "towards a neighbouring Fe", "isotope": "91Zr", "quadrupole_coupling_size_MHz": 13.0, "highest_NQR_line_MHz": 3.89}, "Fe1": {"Vzz_1e21_V_per_m2": 4.4, "asymmetry": 0.13}, "Fe2": {"Vzz_1e21_V_per_m2": -1.8, "asymmetry": 0.27}, "Fe3": {"Vzz_1e21_V_per_m2": 3.47, "asymmetry": 0.83}, "Sn1": {"Vzz_1e21_V_per_m2": -8.77, "asymmetry": 0.56}, "Sn2": {"Vzz_1e21_V_per_m2": 12.8, "asymmetry": 0.32}, "Sn3": {"Vzz_1e21_V_per_m2": -15.1, "asymmetry": 0.47}}}, "ground_state": {"method": "r²SCAN", "program": "dft", "energy_above_hull_meV_per_atom": 61, "magnetic_order": "antiferromagnetic"}, "notes_on_the_results": {"notes": ["At Fe1, Fe2, Fe3, Sn1, Sn2 and Sn3, a coarser mesh of k-points may change the gradient by up to a quarter, or by 0.04 × 10²¹ V/m² where it is small.", "Where the asymmetry is near 1, Vzz's sign and axis say little."]}, "run_times": {"this_property": ["r²SCAN single point with electric field gradients, 2 runs (44 atoms, spin-polarised): 9.1 min (72 k-points) and 20 min (144 k-points) on 16 vCPUs (AMD EPYC)."]}}